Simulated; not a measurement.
{"formula": "La2CoCuGa", "space_group": "P2_1/m", "property": "orbital make-up of the electronic states", "method": {"name": "r²SCAN, with Löwdin's projections of the states", "program": "our DFT code", "known_error": "In our tests on 61 crystals, our DFT code and VASP agreed within 0.05 eV on a centre and 1 point on a share nine times in ten, but another choice of orbitals often changes a share by 10 to 60% of itself, and typically moves a centre by 0.1 eV, or by 0.3 for an early metal's d and 0.7 for a metal's p."}, "notes": ["Our DFT code projects the states on free atoms' orbitals, made orthogonal by Löwdin's method, and our own script averages over energy, so counts and shares are approximate.", "A shell's centre is the mean energy of the middle 80% of its filled states, over all its element's atoms, and its marks are the means around their 10% and 90% points. Its count includes its share of the bonds, so a formally empty shell has one too.", "Energies are from the Fermi level, and states are counted down to −12 eV, or −17 for La 5d, Ga 4s and Ga 4p. A shell may have gaps between its marks, so its centre is a mean and needn't be a level. Weight in a distant band can pull a mark far out, and the centre too.", "Densities of states are of both spins, and are converged to about 5%, except beside narrow peaks and in dips. Those at the Fermi level are averaged over about 0.1 eV, so beside a steep edge they take in its tail.", "The rest of the states lies in shells that aren't named, such as most elements' outer s, or in no orbital, as between the atoms. Most metals' empty p shells aren't projected on, so their neighbours' counts and shares take in part of that weight.", "The d shell of La is wide enough to take in part of the neighbours' states, so its weight in the filled states and at the Fermi level can be too high.", "The f shell of La is empty in the free atom, so its count is mixed in from other states, and its weight in the filled states and at the Fermi level depends much on the projection.", "The remaining notes are on the crystal's structure and ground state.", "r²SCAN puts the magnetic metals Cr, Fe and Co too low in energy beside many of their compounds, so one that has been made can seem unstable, most of all where that element is among its competing phases.", "r²SCAN can give a metal moments that are too large, or that the real one lacks, and can choose the wrong order."], "values": {"filled_shells": {"La 5d": {"electrons_per_atom": 2.3, "centre_eV": -1.77, "lower_mark_eV": -4.7, "upper_mark_eV": -0.2}, "La 4f": {"electrons_per_atom": 0.2, "centre_eV": -1.4, "lower_mark_eV": -3.5, "upper_mark_eV": -0.2}, "Co 3d": {"electrons_per_atom": 7.8, "centre_eV": -2.14, "lower_mark_eV": -3.5, "upper_mark_eV": -0.8}, "Cu 3d": {"electrons_per_atom": 9.7, "centre_eV": -3.11, "lower_mark_eV": -3.5, "upper_mark_eV": -2.6}, "Ga 4s": {"electrons_per_atom": 1.2, "centre_eV": -6.26, "lower_mark_eV": -7.7, "upper_mark_eV": -2.1}, "Ga 4p": {"electrons_per_atom": 2.3, "centre_eV": -2.1, "lower_mark_eV": -4.6, "upper_mark_eV": -0.3}}, "states_at_the_fermi_level_per_eV_per_atom": 0.81, "mean_states_per_eV_per_atom_in_ranges_from_the_fermi_level": {"−1.5 to 0 eV": 0.87, "−0.3 to 0 eV": 0.92, "0 to 0.3 eV": 0.72, "0 to 1.5 eV": 0.92}, "shares_at_the_fermi_level_percent": {"La 5d": 46, "Ga 4p": 19, "Co 3d": 15, "La 4f": 5, "Cu 3d": 3, "Ga 4s": 1, "the rest": 12}, "states_at_the_fermi_level_per_eV_per_atom_of_its_element": {"La 5d": 0.93, "La 4f": 0.095, "Co 3d": 0.59, "Cu 3d": 0.12, "Ga 4s": 0.032, "Ga 4p": 0.78}}, "structure": {"cell": {"a": 7.951, "b": 4.244, "c": 7.374, "beta": 112.71}, "sites": [["La", "2e", 0.1619, 0.25, 0.379], ["La", "2e", 0.2857, 0.25, 0.9252], ["Co", "2e", 0.9352, 0.25, 0.9439], ["Cu", "2e", 0.5862, 0.25, 0.3474], ["Ga", "2e", 0.5864, 0.25, 0.7087]], "relaxed_in": "r²SCAN", "starting_structure": "a calculated one from the Alexandria database"}, "ground_state": {"method": "r²SCAN", "program": "our DFT code", "energy_above_hull_meV_per_atom": 88, "magnetic_order": "antiferromagnetic"}, "notes_on_the_results": {"notes": ["Within 1.5 eV of the Fermi level the density of states, per eV and atom and averaged over about 0.1 eV, is highest (1.23) at +0.90 eV. Within 1.5 eV of the Fermi level it is lowest (0.56) at +0.35 eV."]}, "run_times": {"this_property": ["Our DFT code, r²SCAN single point with density of states (20 atoms, 135 k-points, 768-point k-mesh for the density of states, spin-polarised): 3.5 min on 16 vCPUs (AMD EPYC)."]}}